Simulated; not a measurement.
{"formula": "SbH3F8", "space_group": "P2_1", "property": "relaxed structure and formation energy", "method": {"name": "r²SCAN+rVV10", "program": "dft", "known_error": "On molecular and organic crystals with hydrogen in our tests, none with a Hubbard U, it put 14 formation energies 0.1 eV per atom below their measured enthalpies, and made volumes 5% too small, on average. Its competing phases and elements may have used any of our builds. Put on one zero, their energies agreed within 0.13 meV per atom in nine of ten, but about one magnetic run in fifty ended in another state."}, "notes": ["The values with spin–orbit coupling rest on a further run, with no atom moved. All the others leave it out.", "The hull is built from a list of measured and predicted phases of these elements, in the same method. Most of those were relaxed by a learned potential and then loosely by DFT, which in a few left the potential's cell as it was.", "The formation energy leaves out zero-point energy, which matters with so much hydrogen.", "The cohesive energy is relative to free atoms, and not to free molecules.", "A label such as H1 counts that element's sites, in the structure's order.", "The formation energy is relative to rhombohedral Sb, H₂ molecules and F₂ molecules.", "In a crystal of molecules, the gap in r²SCAN+rVV10 was typically 35 to 45% narrower than by G₀W₀ in our tests."], "caution": "Some of these results are doubtful; see the notes after them.", "structure": {"cell": {"a": 4.915, "b": 11.159, "c": 5.292, "beta": 114.21}, "sites": [["Sb", "2a", 0.1649, 0, 0.2372], ["H", "2a", 0.2365, 0.2792, 0.7997], ["H", "2a", 0.2551, 0.8256, 0.6792], ["H", "2a", 0.3912, 0.1885, 0.5895], ["F", "2a", -0.0554, 0.8553, 0.1029], ["F", "2a", 0.0939, 0.5948, 0.0494], ["F", "2a", 0.084, 0.7821, 0.6574], ["F", "2a", 0.0311, 0.5326, 0.5347], ["F", "2a", 0.4078, 0.1498, 0.408], ["F", "2a", 0.4014, 0.2276, 0.8081], ["F", "2a", 0.4535, 0.9127, 0.534], ["F", "2a", 0.4021, 0.9774, 0.0412]], "relaxed_in": "r²SCAN+rVV10", "before_relaxation": {"source": "a calculated one from the Alexandria database", "space_group": "P2_1", "cell": {"a": 5.147, "b": 11.632, "c": 5.82, "beta": 94.99}, "sites": [["Sb", "2a", 0.1617, 0, 0.2376], ["H", "2a", 0.1757, 0.292, 0.6949], ["H", "2a", 0.2155, 0.858, 0.6788], ["H", "2a", 0.3188, 0.2045, 0.4668], ["F", "2a", 0.0124, 0.8433, 0.2127], ["F", "2a", 0.0171, 0.5528, 0.0385], ["F", "2a", 0.1051, 0.7986, 0.7283], ["F", "2a", 0.1089, 0.5464, 0.5832], ["F", "2a", 0.329, 0.1558, 0.29], ["F", "2a", 0.3375, 0.2467, 0.6428], ["F", "2a", 0.3581, 0.9541, 0.5199], ["F", "2a", 0.445, 0.9531, 0.0742]]}}, "values": {"formation_energy_eV_per_atom": -2.047, "energy_above_hull_meV_per_atom": 20, "cohesive_energy_eV_per_atom": 3.45, "band_gap_eV": 5.54, "gap_is_direct": true, "least_direct_gap_eV": 5.54, "density_g_per_cm3": 3.47, "volume_Å3_per_atom": 11.03, "magnetic_order": "none", "formation_energy_with_spin_orbit_eV_per_atom": -2.043, "band_gap_with_spin_orbit_eV": 5.54, "least_direct_gap_with_spin_orbit_eV": 5.54, "dimensions_of_bonding": 0, "is_polar": true, "nearest_neighbours_Å": {"H–F": 0.94, "Sb–F": 1.86}, "neighbours": {"Sb": "6 F at 1.86 to 2.04 Å [SbF₆ octahedron, angles 85 to 95°]", "H1": "1 F at 0.98 Å, facing 1 F at 1.47 Å (F–H···F 159°)", "H2": "1 F at 0.94 Å, facing 1 F at 1.76 Å (F–H···F 150°)", "H3": "2 F at 1.09 and 1.22 Å (173° apart)", "F1": "1 H at 1.47 Å (bonded to another atom) and 1 Sb at 1.91 Å", "F2, F4 and F8": "1 Sb at 1.86 to 1.87 Å", "F3": "1 H at 0.94 Å", "F5": "1 H at 1.09 Å and 1 Sb at 2.04 Å", "F6": "2 H at 0.98 and 1.22 Å (117° apart)", "F7": "1 H at 1.76 Å (bonded to another atom) and 1 Sb at 1.90 Å"}, "lowest_mixture_of_other_formulas": [{"formula": "SbH7F12", "space_group": "C2/m", "share_of_atoms": 0.714, "formation_energy_eV_per_atom": -1.918, "structure_is_from": "the Materials Project"}, {"formula": "SbF5", "space_group": "I4/m", "share_of_atoms": 0.286, "formation_energy_eV_per_atom": -2.438, "structure_is_by_analogy": true}], "energy_above_that_mixture_meV_per_atom": 20}, "notes_on_the_results": {"notes": ["DFT reaches this structure both by itself and after a learned potential has taken the relaxation's first steps. No distortion of lower symmetry was looked for, except any that an order of spins or orbitals brings, so the crystal may be unstable against one.", "The crystal's relaxation moved far from the starting structure.", "The strongest bonds, judged by their lengths, form separate SbH₂F₇ and HF groups, and the shortest contact between those is H–F at 1.47 Å. That joins two of one kind of part, and not parts of different kinds. Between atoms other than H it is F–F at 2.41 Å.", "No moments survive from a start with parallel spins.", "The band gap is direct, at Γ."]}, "run_times": {"relaxation_and_ground_state": ["The learned potential PET-MAD, first guess at the structure, which DFT may not use (24 atoms): 27 s on 4 vCPUs (Intel Xeon).", "r²SCAN+rVV10 single point, 2 runs (24 atoms, spin-polarised): 6 s (40 k-points) and 6 s (36 k-points) on 16 vCPUs (AMD EPYC).", "r²SCAN+rVV10 single point (24 atoms, 24 k-points): 13 s on 4 vCPUs (Intel Xeon).", "r²SCAN+rVV10 relaxation, 4 runs (24 atoms): from 12 s (24 k-points, 2 steps) to 32 s (40 k-points, 12 steps) on 16 vCPUs, summing to 78 s.", "r²SCAN+rVV10 single point with band energies (24 atoms, 40 k-points, bands at 108 k-points): 16 s on 16 vCPUs (Intel Xeon).", "r²SCAN+rVV10 single point with band energies (24 atoms, 40 k-points, bands at 5 k-points): 20 s on 4 vCPUs (Intel Xeon).", "r²SCAN+rVV10+SOC single point with band energies (24 atoms, 24 k-points, bands at 14 k-points): 20 s on 16 vCPUs (Intel Xeon).", "Together these used 38 vCPU-minutes."]}}